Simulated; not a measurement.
{"formula": "NiP2", "space_group": "C2/c", "property": "band gap", "method": {"name": "HSE06, without phonons or spin–orbit coupling, but for the values that name the coupling", "program": "dft", "known_error": "In our tests on eight compounds of Cr, Fe, Co or Ni without moments, HSE06's gap was always wider than the measured one, by 0.5 to 2.3 eV, about as much as it lay above plain r²SCAN's."}, "notes": ["HSE06's band edges were sought on its k-mesh, at points where the ground state's bands lie at or near their edges, and where its own levels pointed to a narrower gap. So a place that symmetry doesn't fix is usually taken from those bands, and is only rough.", "Coordinates of k are in the reciprocal axes of the conventional cell.", "The remaining notes are on the crystal's structure and ground state.", "A real form can lie above another if it is made at high pressure or temperature. DFT can also misrank two forms, as r²SCAN puts rutile above anatase, and hcp Co above bcc."], "caution": "The crystal's structure or ground state is in some doubt; see the notes after the results.", "values": {"band_gap_eV": 1.21, "gap_type": "indirect", "valence_top_at": "near k = (0.46, 0.4, −0.43)", "conduction_bottom_at": "near k = (0.5, 0, −0.62)", "least_direct_gap_eV": 1.5, "least_direct_gap_at": "near k = (0.5, 0, −0.62)", "band_gap_with_spin_orbit_eV": 1.2}, "measured": ["The measured band gap is 0.73 eV, at room temperature, by optical absorption, on a single crystal, taken here to be of the form with space group C2/c (Odile et al., Inorganic Chemistry, 1978).", "A measured gap includes the effects of vibrations and of spin–orbit coupling, which usually narrow it, and an optical one is lower again by the exciton's binding. Where the gap is indirect, a value that isn't said to be direct or indirect may be the lowest direct gap.", "Measured: band gap 0.5 eV (monoclinic, polycrystal, thermal gap, extrapolated to 0 K, resistivity versus temperature).", "Measured: band gap 0.5 eV (monoclinic, polycrystal, thermal gap extrapolated to 0 K, resistivity vs temperature).", "Measured: optical gap 0.73 eV (300 K, direct).", "Measured: optical gap 0.73 eV (298 K)."], "structure": {"cell": {"a": 6.472, "b": 5.574, "c": 5.596, "beta": 119.16}, "sites": [["Ni", "4c", 0.25, 0.25, 0], ["P", "8f", 0.1953, 0.115, 0.3332]], "relaxed_in": "r²SCAN", "starting_structure": "a measured one from the Crystallography Open Database"}, "ground_state": {"method": "r²SCAN", "program": "dft", "energy_above_hull_meV_per_atom": 20, "band_gap_eV": 0.49, "magnetic_order": "none"}, "notes_on_the_results": {"notes": ["The gap with spin–orbit coupling is HSE06's, less the 0.01 eV that the coupling takes from the gap in r²SCAN on this structure.", "The remaining notes are on the crystal's structure and ground state.", "The crystal lies 20 meV per atom above another structure of this formula, one built by analogy with a form of CoP₂, in space group Pnnm."]}, "run_times": {"this_property": ["HSE06 single point with band energies, 2 runs (6 atoms, 175 k-points): 13 s (bands at 8 k-points) and 20 s (bands at 1 k-point) on 16 vCPUs.", "r²SCAN+SOC single point with band energies (6 atoms, 175 k-points, with a search for the band edges over many further k-points): 8 s on 16 vCPUs (AMD EPYC).", "Together these used 11 vCPU-minutes.", "Of these, the runs added for a study of the band edges with spin–orbit coupling (methods run: r²SCAN+SOC) used 2.1 vCPU-minutes.", "A calculation may also rest on runs that weren't added for it."]}}